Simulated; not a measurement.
{"formula": "NaF", "space_group": "Fm-3m", "property": "the elastic constants, and the bulk, shear and Young's moduli", "method": {"name": "small strains, starting from the crystal as relaxed in vdW-DF2", "program": "VASP 6.6.1", "run_in": "vdW-DF2", "as_run": ["VASP strained the relaxed crystal, in vdW-DF2."], "in_general": "The cell is strained slightly along each independent direction, its atoms are relaxed, and the elastic constants are read from the stresses, in the ground state's own method and magnetic order. The moduli are Hill's means for a dense polycrystal at 0 K. They say how a perfect crystal gives at first, and nothing of when it yields or breaks. Our DFT code, VASP or ABINIT gives the forces and stresses, and our own scripts fit the constants to them. Outside our DFT code they also relax the atoms, and they correct VASP's stress for its cutoff."}, "notes": ["VASP strained the relaxed crystal, in vdW-DF2."], "values": {"bulk_modulus_in_GPa": 50, "shear_modulus_in_GPa": 33, "Young's_modulus_in_GPa": 81}, "structure": {"cell": {"a": 4.675}, "sites": [["Na", "4a", 0, 0, 0], ["F", "4b", 0.5, 0.5, 0.5]], "relaxed_in": "vdW-DF2", "starting_structure": "a measured one from the Crystallography Open Database"}, "notes_on_the_results": {"notes": ["Elastic constants in GPa (atoms relaxed under strains of about 1%): C₁₁ = 106, C₁₂ = 22.1, C₄₄ = 27.8.", "A polycrystal, by Hill's mean: bulk modulus 50.2 GPa, shear modulus 32.9 GPa, Young's modulus 80.9 GPa, Poisson's ratio 0.23."]}, "run_times": {"this_calculation": ["The learned potential PET-OMat, finite-difference Hessian to precondition DFT's relaxation, 2 runs (2 atoms): 1 s each on 4 vCPUs (AMD EPYC).", "VASP, vdW-DF2 relaxation in a fixed cell for the elastic constants, 2 runs (2 atoms, 9×9×9 k-mesh, 1 step): 12 to 15 s each on 16 vCPUs (AMD EPYC).", "Together these used 7.3 vCPU-minutes."]}}